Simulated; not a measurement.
{"fragment": "TiCpCl", "formula": "TiC5H5Cl", "abbreviations": {"Cp": "cyclopentadienyl, C5H5"}, "face": "Al₃Ti(110)", "about": "Part of a network of reactions for the thermal atomic layer deposition of Al3Ti on itself. The slab was cut from the crystal at rev-vdW-DF2's lattice (a = 3.833, c = 8.610 Å), and is 8.1 Å thick, with its lowest 57% of atoms held and Al outermost. In rev-vdW-DF2 it had the lowest surface energy of 23 endings of 9 low-index faces that aren't polar, each in its smallest cell, at chemical potentials midway between those of the film's equilibria with its two neighbouring solids. In rev-vdW-DF2's tests of this slab with Cl, CO and an adatom, a finer k-mesh than the energies' moved an energy of adsorption by up to 0.03 eV (1.9%), a wider cell (where the site was the same) by 0.007 eV (0.5%), and more held layers by 0.07 eV (4.5%), where the percentages are of those energies' mean size.", "method": "Plane-wave PAW DFT. rev-vdW-DF2 made the structures and vibrations, from starts that learned potentials proposed, and r²SCAN+rVV10, optB88-vdW and RPBE are single points on those structures. optB88-vdW is close kin to rev-vdW-DF2, so their agreement shows little, and RPBE has no dispersion, so it binds large fragments too weakly. A star marks what is adsorbed. Each fragment is alone in its cell on a clean face, where a film that grows is crowded and rough. Energies are electronic, with no zero-point energy unless they say so. The slab is Al66Ti18, with its lowest 48 atoms held, in a cell of 1.40 nm² by 25 Å, with a dipole correction. Its k-mesh is 2×2 shifted for structures and 3×3 shifted for energies, which are extrapolated from a Gaussian smearing of 0.2 eV. Each energy had a search for lower electronic states. rev-vdW-DF2's also tested for a magnet, and the other methods have spin only where it found one. Free molecules and solids were relaxed in rev-vdW-DF2 too, in cells and meshes of their own, and each method has one cutoff for them and the slab. Atoms count as bonded within 1.22 times the sum of their covalent radii plus 0.1 Å, and hollows of different stacking aren't told apart. Wavenumbers are with the slab held still, so by the reduced mass the stretch of a bond to one of its atoms is too low, by up to about half where that atom is much the lighter.", "search": "The learned potential PET-MAD relaxed 112 starts, which were made by docking it at random sites. It then tried 96 changes to the lowest. Another learned potential relaxed 144 more starts. DFT relaxed 4 of the proposed structures.", "known_errors": ["Against 9 binding energies of H, O and small molecules on Ru, Rh and Ir, derived from measurements, the mean absolute error was 0.33 eV (29% of the mean size) in rev-vdW-DF2, 0.49 (43%) in r²SCAN+rVV10, 0.33 (29%) in optB88-vdW and 0.29 (25%) in RPBE. In rev-vdW-DF2, all of them were too strong. RPBE's error is mostly that of NH₃ and two alkanes, which it binds too weakly or not at all. In rev-vdW-DF2, 7 differences between them of over 0.2 eV (0.61 on average) were 25% off, and 100% had the right sign. So rev-vdW-DF2 missed our pass mark (0.2 eV and 25%, with differences under 50% off and 85% right in sign). Trends between faces are barely tested. No measured case had a halogen, a precursor or a large ligand, or was on Mo or a compound.", "In all 26 whole reactions that were checked against tabulated enthalpies (of metal halides, carbonyls and RuO₄), all four methods put the way from the gaseous precursor to the film too far uphill, by a mean 1.6 to 1.9 eV a molecule (47% to 57% of the mean size). Their spread doesn't show this error, and how it's shared among the steps is unknown.", "A random 75 early fragments were searched again, about three times as hard and from another seed. In rev-vdW-DF2 that found a state over 0.1 eV lower (3% of a mean formation energy) in 6 of them, by at most 0.8 eV. The larger ones among them had had about 50 to 65 starts on PET-MAD, where later ones have 112."], "first_starts_that_became_something_else_on_PET-MAD": {"TiH(cyclo[CCHCHCHCH])Cl*": 5, "Ti(cyclo[CCHCHCHCH])Cl* + H*": 1}, "formation_energy_eV": {"reaction": "Ti(solid) + 5 CH4(g) + HCl(g) → TiCpCl* + 8 H2(g)", "rev-vdW-DF2": 2.41, "r²SCAN+rVV10": 2.9, "optB88-vdW": 2.31, "RPBE": 3.97, "range": "1.66 eV, 57% of their mean size (0.59 eV without RPBE)", "signs": "agree"}, "in_rev-vdW-DF2": {"bonded": "Ti to 4 Al and 1 Ti; Cl to 1 Al", "bonds_to_the_slab_Å": {"Ti1–Ti(s)": [2.8], "Ti1–Al(s)": [2.87, 2.92, 2.92, 2.97], "Cl12–Al(s)": [2.36]}, "own_bonds_Å": {"Ti1–C2": 2.37, "Ti1–C4": 2.39, "C2–C4": 1.41, "Ti1–C6": 2.41, "C4–C6": 1.43, "Ti1–C8": 2.42, "C6–C8": 1.43, "Ti1–C10": 2.38, "C2–C10": 1.43, "C8–C10": 1.41, "Ti1–Cl12": 2.44}, "bader_charge_e": -0.2, "bader_charges_e": {"Ti1": 1.12, "C2": -0.12, "C4": -0.15, "C6": -0.27, "C8": -0.14, "C10": -0.14, "Cl12": -0.78}, "work_function_eV": {"clean": 4.3, "with_it": 3.98}, "d_band_centre_of_the_bonded_atoms_when_clean_eV": 1.23, "largest_move_of_a_slab_atom_Å": 0.12, "poses_and_their_eV_above_it_on_the_structures_mesh": [["Ti to 4 Al and 1 Ti; Cl to 1 Al", 0.0], ["Ti to 5 Al; Cl to 1 Al", 0.12]], "structure_Å": "Ti1 0.00 0.00 1.50; C2 -0.08 0.31 3.84; H3 0.74 -0.08 4.45; C4 -0.14 1.60 3.27; H5 0.57 2.40 3.40; C6 -1.37 1.68 2.55; H7 -1.82 2.61 2.19; C8 -2.06 0.43 2.69; H9 -3.02 0.18 2.25; C10 -1.25 -0.42 3.48; H11 -1.48 -1.45 3.74; Cl12 1.73 -1.53 2.29; Ti(s) 0.00 -0.05 -1.30; Al(s) -1.36 -2.17 0.09; Al(s) 1.40 2.08 0.12; Al(s) 1.39 -2.19 0.05; Al(s) -1.35 2.08 -0.05"}, "run_times": ["a search for a fragment's poses with the learned potential PET-MAD (96 atoms): 1,177 s on 16 vCPUs (Intel Xeon).", "relaxations with a learned potential, and not DFT (96 atoms): 17 s on one shared H100.", "rev-vdW-DF2 relaxation of a slab, 5 runs (84 to 96 atoms): 22 to 271 s each on 16 vCPUs (AMD EPYC).", "rev-vdW-DF2 single point on a slab, with a search for lower electronic states, 3 runs (84 to 96 atoms): 16 to 228 s each on 16 vCPUs (AMD EPYC).", "r²SCAN+rVV10 single point on a slab, with a search for lower electronic states, 2 runs (84 to 96 atoms): 87 to 128 s each on 16 vCPUs (AMD EPYC).", "optB88-vdW single point on a slab, with a search for lower electronic states, 2 runs (84 to 96 atoms): 23 to 35 s each on 16 vCPUs (AMD EPYC).", "RPBE single point on a slab, with a search for lower electronic states, 2 runs (84 to 96 atoms): 21 to 31 s each on 16 vCPUs (AMD EPYC).", "rev-vdW-DF2 force constants of an adsorbate by finite differences in the DFT code, 2 runs (96 atoms): 540 to 986 s each on 16 vCPUs (AMD EPYC, Intel Xeon)."]}